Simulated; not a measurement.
{"formula": "YAgW2O8", "space_group": "C2/m", "property": "Seebeck coefficient against doping and temperature", "of": {"carriers": "electrons"}, "method": {"name": "Boltzmann equation at a constant relaxation time, on r²SCAN's bands with spin–orbit coupling", "program": "The DFT code and BoltzTraP2 26.3.1", "known_error": "In our only tests with gaps over 1 eV in r²SCAN, on three oxides and TiCoSb, whose gaps reach 2.2 eV, it fell short of all 14 measured coefficients, typically by a third."}, "notes": ["BoltzTraP2 interpolated the bands from 167 k-points that symmetry leaves distinct, and misses further points near the edges by about 1 meV.", "Each mass is that of one parabolic band with as many electrons and the same conductivity or Seebeck coefficient.", "The values without an axis are for grains of all orientations side by side. In so low a symmetry the axes are the conductivity's principal ones, which are found anew at each doping and temperature.", "While one sign of carrier conducts, the coefficient depends on how the relaxation time changes with energy, and not on its length. The second set of values has scattering in proportion to the density of states, which in doped crystals missed measurements by more, nearly always falling short, and sometimes had the wrong sign.", "The highest power factor is sought among the dopings of 10¹⁷ to 10²¹ per cm³ that give the coefficient the carriers' own sign, and leave the Fermi level within 0.5 eV of the gap.", "Doping only moves the Fermi level in the static crystal's bands, which is crude at 10²¹ per cm³. Phonon drag and polarons are left out, and whether the crystal can be so doped or so heated isn't calculated.", "The remaining notes are on the crystal's structure and ground state.", "r²SCAN puts Cu's and Ag's filled d levels too high, so such a compound's gap is typically 0.8 to 1.5 eV too narrow, and can close."], "caution": "The crystal's structure or ground state is in some doubt; see the notes after the results.", "values": {"net_doping_per_cm3": [1e+18, 1e+19, 1e+20, 1e+21], "seebeck_coefficient_microvolt_per_K": {"300 K": [-716, -517, -320, -124], "600 K": [-761, -562, -364, -162], "900 K": [-789, -591, -392, -192]}, "seebeck_coefficient_with_scattering_by_density_of_states_microvolt_per_K": {"300 K": [-659, -461, -268, -104], "600 K": [-744, -546, -349, -156], "900 K": [-780, -582, -384, -186]}, "seebeck_coefficient_by_axis_microvolt_per_K": {"best conducting": {"300 K": [-702, -503, -306, -110], "600 K": [-748, -550, -351, -149], "900 K": [-780, -581, -383, -184]}, "second": {"300 K": [-742, -544, -346, -145], "600 K": [-774, -576, -377, -172], "900 K": [-794, -596, -397, -194]}, "third": {"300 K": [-713, -514, -317, -122], "600 K": [-769, -570, -372, -174], "900 K": [-802, -604, -406, -208]}}, "conductivity_over_relaxation_time_1e18_per_ohm_m_s": {"300 K": [0.0073, 0.073, 0.71, 6.0], "600 K": [0.0047, 0.047, 0.46, 4.0], "900 K": [0.0034, 0.034, 0.34, 3.0]}, "conductivity_over_relaxation_time_by_axis_1e18_per_ohm_m_s": {"best conducting": {"300 K": [0.012, 0.12, 1.1, 8.8], "600 K": [0.0067, 0.067, 0.66, 5.6], "900 K": [0.0047, 0.047, 0.46, 4.1]}, "second": {"300 K": [0.0066, 0.066, 0.66, 6.2], "600 K": [0.005, 0.05, 0.5, 4.5], "900 K": [0.0038, 0.038, 0.38, 3.5]}, "third": {"300 K": [0.0035, 0.035, 0.34, 2.8], "600 K": [0.0023, 0.023, 0.23, 2.0], "900 K": [0.0018, 0.018, 0.17, 1.6]}}, "fermi_level_above_the_conduction_band_bottom_eV": {"300 K": [-0.16, -0.1, -0.04, 0.04], "600 K": [-0.37, -0.25, -0.13, 0.0], "900 K": [-0.6, -0.42, -0.24, -0.05]}, "conductivity_mass_in_electron_masses": {"300 K": [3.9, 3.9, 3.9, 4.7], "600 K": [6.0, 6.0, 6.1, 7.0], "900 K": [8.2, 8.2, 8.3, 9.3]}, "seebeck_mass_in_electron_masses": {"300 K": [5.6, 5.6, 5.5, 4.7], "600 K": [4.0, 4.0, 3.9, 3.4], "900 K": [3.3, 3.3, 3.3, 3.0]}, "highest_power_factor_over_relaxation_time_1e10_W_per_m_K2_s": {"300 K": 11, "600 K": 11, "900 K": 11}, "doping_at_that_power_factor_per_cm3": {"300 K": 5e+20, "600 K": 7e+20, "900 K": 1e+21}, "seebeck_coefficient_at_that_power_factor_microvolt_per_K": {"300 K": -186, "600 K": -196, "900 K": -195}, "gap_of_these_bands_eV": 3.23}, "structure": {"cell": {"a": 9.884, "b": 10.733, "c": 7.217, "beta": 127.24}, "sites": [["Ag", "4i", 0.1841, 0, 0.5166], ["Y", "4g", 0, 0.1941, 0], ["W", "4h", 0, 0.3334, 0.5], ["W", "4i", 0.2933, 0, 0.0301], ["O", "4i", 0.0596, 0, 0.8672], ["O", "4i", 0.4782, 0, 0.662], ["O", "8j", 0.0485, 0.2337, 0.3524], ["O", "8j", 0.1713, 0.3705, 0.0891], ["O", "8j", 0.2254, 0.3754, 0.7538]], "relaxed_in": "r²SCAN", "starting_structure": "a calculated one from the Materials Cloud three-dimensional crystals database, as copied in the data set Massive Atomic Diversity"}, "ground_state": {"method": "r²SCAN", "program": "dft", "energy_above_hull_meV_per_atom": 0, "magnetic_order": "none"}, "notes_on_the_results": {"notes": ["The bands have a gap of 3.23 eV, against a gap of 3.33 eV without spin–orbit coupling.", "Within 0.3 eV of their bottom, the conduction bands have minima at a point near k = (0.33, 0, 0.12) (2 valleys), at a point near k = (0, 0.4, 0) (2 valleys, 0.02 eV higher), at Γ (one valley, 0.15 eV higher), at a point near k = (0.17, 0, 0.36) (2 valleys, 0.20 eV higher) and further off at other points. Here k is in the reciprocal axes of the conventional cell. Valleys with a barrier of under 15 meV between them count as one.", "The remaining notes are on the crystal's structure and ground state.", "Learned potentials relaxed some other structures of this formula and put them higher, and DFT didn't calculate them, so one may still be lower."]}, "run_times": {"this_property": ["r²SCAN+SOC single point with band energies, 2 runs (24 atoms, 36 k-points): 36 s (bands at 39 k-points) and 99 s (bands at 164 k-points) on 16 vCPUs (AMD EPYC).", "BoltzTraP2, band interpolation and Boltzmann transport (24 atoms, 23 bands, 167 irreducible k-points): 5 s on 4 vCPUs (AMD EPYC).", "BoltzTraP2, band interpolation and search for valleys (24 atoms, 23 bands, 167 irreducible k-points): 2 s on 4 vCPUs (AMD EPYC).", "Together these used 36 vCPU-minutes."]}}